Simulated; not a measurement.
{"film": "amorphous In–Zn oxide (In:Zn = 1:5)", "defect": "an oxygen vacancy", "series": "Oxygen vacancies in amorphous In–Zn oxide (In:Zn = 1:5), from site to site", "method": "Plane-wave PAW DFT in our DFT code, at the one k-point (¼, ¼, ¼) and at the film's own fixed lattice. r²SCAN found the structures, with the middle of a smooth cutoff at 330 eV in the searches and then at 540 eV. HSE06, DD-PBE0 and HISS are single points at those structures, at 510 eV. DD-PBE0 has 1/ε∞ = 0.253 of exact exchange, by the film's calculated ε∞, and HISS is a double range-separated hybrid. An even number of electrons was relaxed without spin, and then tested for a lower magnetic state in r²SCAN, but in the hybrids only at saddles with a narrow gap. \"HSE06, relaxed\" is no single point, but has each structure converged again in HSE06. At each charge DFT relaxed starting structures about the site, and for a full shell that stayed there a learned potential proposed more. The lowest form at the site was taken, which needn't be the lowest in the cell. Where hops were searched, it then settled, step by step, into any lower minimum that it reaches with its electrons kept, either over less than 0.2 eV or, if that minimum is no hop away, by a way no higher than its lowest hop. Values are for the settled form unless they say otherwise. A vacancy lies at that O site of the perfect film which is left over when all O are matched to those by the least movement, so it can move while trapped electrons stay on some of the same metals. An ionised one often settles at another site, and its main level then includes that move. Annealing, which wasn't done, would let an ionised one find lower sites and the glass close up further about it, and so raise its levels. A formation energy has the Fermi level at the conduction edge, counts O from ½O₂ and H from ½H₂ at rest, and has Kumagai and Oba's correction for a charge's images. A level (q/q′) is the Fermi level at which those charges tie. Levels are counted from the same method's conduction edge in the perfect cell, with its atoms at rest, so a negative one is in the gap and a positive one in the band. That edge is at Γ, from a 2×2×2 mesh. Electrons that spread over more than a quarter of the atoms are the band's, and give no value. Atoms' shares and charges, lengths and harmonic wavenumbers are r²SCAN's. A free energy adds the ideal gas and three modes for each atom that comes or goes, and no other change in the film's vibrations or edges. To see whether the glass itself had relaxed, each full shell's form was undone, with any missing O put back in the best of up to 25 holes. A form one hop away wasn't, and may include such a gain. It's the end of one of the lowest few hops, and others may end lower. In, Ga and Zn count as bonded to O within 2.65, 2.35 and 2.5 Å, and to H within 2.45, 2.2 and 2.25. A bond to O is broken or made if it passes that by 0.15 Å on both sides. Coordinates are in Å from the O, the vacant site, the H or the middle of two H.", "film's_making": "The film is modelled by 6 cubic, periodic and stoichiometric cells of 150 atoms, with no surface and no hydrogen of their own. A learned potential cooled each from a melt, at 30 K/ps from 1,900 to 700 K, at no pressure. Most compositions were cooled more slowly, but those like this one then tend to crystallise. 2 more of this film's cells were dropped for beginning to crystallise. r²SCAN relaxed the cells to zero pressure, though a cube keeps a shear stress of about 1 GPa, and aged them: it put a vacancy (neutral, and +2) or a proton at each O, or a hydride beside each metal atom, relaxed, undid that and relaxed again, and kept any form that was over 0.04 eV lower with no O–O or metal–metal bond. A wider search can still find lower ones. A sputtered or ALD film isn't made so, and its structure may differ.", "known_errors": "At 34 sites r²SCAN's search was repeated with twice the effort and another seed. Of their 60 forms, 49 kept their energy within 0.05 eV. Seven came out lower, by up to 0.4 eV (about 30% of r²SCAN's gap), and four higher, by up to 0.75. Forms in five compositions were relaxed again in cells eight times as large, in r²SCAN at the lower cutoff and with no new search. Some bare vacancies then gave their electrons to the band, and fell by 0.4 to 1.5 eV (30% of r²SCAN's gap or more), so the small cell can hold forms that a film wouldn't. They were all three neutral ones whose filled level lay within 0.3 eV of the conduction edge, three of 13 from there to 0.7, and seven of nine at +1 within 0.6, but none of 13 deeper forms. With electrons kept at the defect, 39 levels moved by 0.05 eV (root mean square; 4% of that gap), and 81 formation energies by 0.06, but 20 others, in which more than five atoms move over 0.5 Å, by 0.18 (15%). At the same structures, 16 r²SCAN levels differed in VASP by 0.04 eV, and 40 formation energies by 0.07 (root mean squares; 3 and 5% of the gap). From each method's conduction edge, 29 levels lay on average 0.57 eV higher in r²SCAN than in the RPA with G₀W₀'s edge, and 0.40 higher in HSE06 (19 and 14% of G₀W₀'s gap). DD-PBE0's and HISS's differed from the RPA's by 2 and 5% of it (root mean squares), though their gaps are 17% wider. Where the ionised vacancy barely stays at its site, how far it settles depends on the search. ", "lab_check": "We found no measured thermodynamic level or formation energy of this defect in an amorphous film, so those and their trends with composition are unchecked. In crystalline ZnO, each method makes the vacancy deep, with no stable +1 charge, as is observed. Its filled level's depth there was 32% (1.0 eV) less than its absorption peak's energy in HSE06, which misses our bar of 0.8 eV, and 9 to 11% less in DD-PBE0 and HISS. With no bar set, 53 neutral vacancies' filled levels in amorphous InGaZnO₄ were compared with the mean optical depths of states in two sorts of transistor, which were put down to vacancies only by comparison with DFT. On average HSE06's were 17 and 31% too shallow, DD-PBE0's 36 and 13% too deep, and HISS's within 15%. HSE06's gap of amorphous InGaZnO₄ is 21% under measured ones, and DD-PBE0's and HISS's are 8 to 9% over.", "cell": {"atoms": "In12 Zn60 O78", "side_Å": 12.22, "film's_density_g/cm³": 5.92}, "site": "cell 6, site 103 (InZn3), an O that was chosen at random, apart from its cell's others", "that_O_in_the_perfect_film": {"its_metals_(and_how_many_O_each_has)": "Zn at 2.00 Å (4 O), Zn at 2.04 Å (4 O), Zn at 2.05 Å (4 O), In at 2.26 Å (5 O)", "Bader_charge_e": -1.29, "electron's_potential_energy_over_the_mean_at_O_eV": -0.13, "atoms_within_3.5_Å_xyz": "O 0.00 0.00 0.00; Zn -0.78 1.76 -0.54; Zn 0.31 -0.62 -1.92; Zn -1.01 -1.72 0.47; In 0.19 0.66 2.16; Zn 2.41 1.54 -1.04; O -1.82 0.84 2.29; O 0.86 2.48 -1.56; O 1.49 -2.16 -1.61; O 0.21 -2.57 1.69; O -2.62 1.29 -1.08; O 2.21 0.05 2.25; O -1.52 -1.20 -2.54; Zn -2.95 -0.63 -1.27; Zn 1.59 -2.86 0.23; O -2.92 -1.49 0.52; Zn 3.34 -0.52 0.78"}, "cell's_gap_eV": {"r²SCAN": 0.99, "HSE06": 2.12, "DD-PBE0": 2.84, "HISS": 3.03, "HSE06, relaxed": 2.14}, "calculated_static_permittivity_in_the_correction": 12.1, "charges": [{"charge": "+2", "starting_structures": "27, of which 5 went to another place or bonding", "has_settled_at_another_O_site": {"its_metals_(and_how_many_O_each_has)": "Zn at 1.91 Å (4 O), Zn at 1.93 Å (4 O), In at 2.02 Å (5 O)", "Bader_charge_e": -1.27, "electron's_potential_energy_over_the_mean_at_O_eV": 0.55}, "from_the_chosen_site_Å": 3.05, "film's_change": {"furthest_move": "O by 3.08 Å", "move_over_0.5_Å": "5 O and 1 Zn", "bonds_broken": "2 In–O and 3 Zn–O", "bonds_made": "1 In–O and 6 Zn–O"}, "atoms_within_3.5_Å_xyz": "In 2.02 0.17 -0.34; Zn -0.44 2.27 -0.26; O 0.94 1.64 -1.38; Zn -1.58 -1.74 -0.11; O 1.64 -1.14 1.33; O -0.87 1.85 1.47; O -2.50 -0.11 -0.32; O 1.80 -0.90 -2.31; Zn -2.22 0.72 -2.07; Zn 0.31 -2.32 2.07; O -1.06 -2.35 -1.77; Zn -2.63 1.21 1.20; O -1.62 -2.31 1.69; Zn 0.85 -2.60 -1.86; O 2.61 1.94 0.66; Zn 1.02 0.80 -3.11", "formation_energy_eV": {"r²SCAN": 2.02, "HSE06": 2.21, "DD-PBE0": 2.85, "HISS": 3.22, "HSE06, relaxed": 2.25}, "of_which_the_images'_correction_in_r²SCAN_eV": 0.44, "formation_energy_at_the_chosen_site,_before_it_settles_eV": {"r²SCAN": 2.62, "HSE06": 2.69, "DD-PBE0": 3.35, "HISS": 3.7, "HSE06, relaxed": 2.73}}, {"charge": "+1", "starting_structures": "4, of which 4 gave electrons to the conduction band", "no_form": "r²SCAN found none here, and the hybrids weren't tried."}, {"charge": "0", "starting_structures": "39, of which 9 gave electrons to the conduction band", "trapped_electrons": {"of_the_highest_filled_level": "Zn with 3 O has 14% (and gains 0.45 e), Zn with 4 O has 12% (and gains 0.33 e), Zn with 3 O has 9% (and gains 0.23 e)", "closest_of_those_metals": "Zn–Zn at 2.60 Å, against 2.95 in the perfect film"}, "film's_change": {"furthest_move": "O by 0.95 Å", "move_over_0.5_Å": "2 O and 1 Zn", "bonds_broken": "1 In–O and 1 Zn–O", "bonds_made": "2 Zn–O"}, "atoms_within_3.5_Å_xyz": "Zn -0.82 1.38 -0.47; Zn -1.01 -1.59 0.31; Zn 0.14 -0.56 -1.91; O -1.57 0.63 1.54; In 0.22 0.76 2.44; O 0.17 -2.39 1.63; O 1.45 -2.07 -1.66; Zn 2.42 1.51 -1.08; O 0.90 2.44 -1.60; O 2.19 0.09 2.27; O -2.70 1.23 -1.12; Zn 1.56 -2.76 0.18; O -0.96 3.15 0.37; O -1.63 -1.23 -2.66; Zn -3.03 -0.68 -1.32; O -2.95 -1.57 0.45", "trapped_electrons'_Kohn–Sham_level_eV": {"r²SCAN": -0.06, "HSE06": -0.54, "DD-PBE0": -1.2, "HISS": -0.94, "HSE06, relaxed": -0.74}, "formation_energy_eV": {"r²SCAN": 3.91, "HSE06": 3.7, "DD-PBE0": 3.73, "HISS": 4.26, "HSE06, relaxed": 3.68}}], "level_(+2/0)_from_the_conduction_edge_eV": {"r²SCAN": 0.95, "HSE06": 0.75, "DD-PBE0": 0.44, "HISS": 0.52, "HSE06, relaxed": 0.72}, "stable_charge_at_the_conduction_edge,_before_any_hop": {"r²SCAN": "+2", "HSE06": "+2", "DD-PBE0": "+2", "HISS": "+2", "HSE06, relaxed": "+2"}, "those_methods_agree_on_it": true, "levels_with_every_charge_at_the_chosen_site_eV": {"(+2/0)": {"r²SCAN": 0.65, "HSE06": 0.5, "DD-PBE0": 0.19, "HISS": 0.28, "HSE06, relaxed": 0.48}}, "notes": ["At charge 0, in r²SCAN, the highest filled level lies over the conduction edge or within 0.3 eV of it, so in a larger cell the band may take its electrons.", "At charge 0, r²SCAN's search found a way under 0.2 eV high on which it gives electrons to the conduction band."], "note_on_the_runs": "A run of rough relaxations has up to four, with the time of all and the steps of the longest.", "run_times": ["rough r²SCAN relaxations of a search, in our DFT code, 26 runs (149 to 150 atoms): 28 to 498 s each on 8 vCPUs (AMD EPYC, Intel Xeon).", "relaxations with a learned potential, and not DFT, 2 runs (149 atoms): 5 to 6 s each on one shared H100.", "rough r²SCAN relaxations of a search, in our DFT code, 12 runs (149 to 150 atoms): 90 to 2,115 s each on 4 vCPUs (AMD EPYC, Intel Xeon).", "r²SCAN relaxation and single point, in our DFT code, 4 runs (149 to 150 atoms): 114 to 224 s each on 8 vCPUs (AMD EPYC, Intel Xeon).", "single points in HSE06, DD-PBE0, HISS, with the search for lower states, in our DFT code, 4 runs (149 to 150 atoms): 515 to 1,427 s each on 16 vCPUs (AMD EPYC, Intel Xeon).", "HSE06 relaxation and single point, in our DFT code, 4 runs (149 to 150 atoms): 250 to 295 s each on 16 vCPUs (AMD EPYC).", "the molecule O₂ in each method, in our DFT code (2 atoms): 44 s on one H200.", "r²SCAN force constants by finite differences, in our DFT code (150 atoms): 152 s on 8 vCPUs (AMD EPYC).", "single points in r²SCAN, HSE06, DD-PBE0, HISS, with the search for lower states, in our DFT code (150 atoms): 3,629 s on 16 vCPUs (AMD EPYC).", "single points in HSE06, with the search for lower states, in our DFT code (150 atoms): 1,256 s on 16 vCPUs (AMD EPYC)."]}